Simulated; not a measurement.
{"conductor": "TaN (WC type)", "space_group": "P-6m2 (187)", "shape": "a free-standing wire along [2-1-10]", "atoms_in_the_bare_cut's_repeat": "Ta6N6", "nominal_diameter_nm_at_r²SCAN's_lattice": 0.75, "series": ["The wires of TaN (WC type) along [2-1-10]", "Conductors' bare wires of about 0.8 nm in diameter"], "about": "The ballistic conductance counts the channels that are open along the current, with the atoms at rest. It's the most that this perfect periodic structure could pass, with ideal contacts, and isn't a resistivity: a real line conducts far less once it's longer than a mean free path, and roughness can scatter its surface's states most.", "method": "Plane-wave PAW DFT in VASP, in r²SCAN, PBEsol and RPBE, at 450 eV, with the datasets N and Ta_pv, about 11 Å of vacuum and no dipole correction. The structure is r²SCAN's, and in PBEsol and RPBE it's scaled evenly to that method's own bulk volume, without being relaxed again. The self-consistent run, which gives the work function, has a Gaussian smearing of 0.06 eV, and k-points that span 60 Å or more. In its fixed potential we took the bands and their slopes at 127 k-points in r²SCAN, on a mesh that is 6 times as fine near the Fermi level. Our own script then continued each level linearly across its cell of that mesh, found the chemical potential at 300 K, and averaged the number of open channels over the electrons' energies. The bulk's values are calculated likewise, along the same direction. The nominal diameter and cross-section are those of a cylinder that holds the conductor's atoms at the bulk's mean volume for an atom. The excess energy is at 0 K, over as much of the bulk crystal as its atoms make. 1 fΩ m² is 10⁻¹⁵ Ω m², and one quantum is 77.5 µS.", "structure_found_by": "Of the round cuts of about this diameter through the crystal, we took the one that breaks the fewest bonds for its girth and keeps near the formula, by a count of bonds and not by DFT. It keeps r²SCAN's bulk lattice along its axis, in the shortest repeat. PBEsol relaxed all its atoms, both as cut and from a shaken start with no symmetry. The shaken one ended no lower, to within 5 meV, so r²SCAN then relaxed the other. Longer repeats and other packings weren't searched, so it needn't be the lowest form, and a real wire might reconstruct or break up. r²SCAN's relaxation has 0.1 eV of smearing, and k-points that span 40 Å or more. With those it also tried a start with parallel moments and one with mixed signs. The cell is 0.184 eV lower with moments, so it was relaxed again with them, and the other methods start from those. Each method's final run also started from larger moments, whose state is taken, with no further relaxation, if it's over 3 meV lower. r²SCAN was also searched again with its final run's settings, from parallel and mixed moments, and the lowest settled state is taken if it's over 3 meV lower, in that method alone and with no further relaxation. Another magnetic order may be lower still.", "tests": "Our sums gave free electrons' exact conductance within 1% in one, two and three dimensions, but they can miscount at a node or a small gap, usually upwards, unless the mesh there is very fine. Several metals' bulk conductances are within about 1% of those that a second code, our DFT code, gave by another method, and CoSi's and CuAl2's within 3%. A finer mesh moved most tested bulks' by at most about 1%. In six wires, of Cu, Ru, Mo, NiAl, CoSi and NbAs, a cutoff of 600 eV, 5 Å more vacuum or denser k-points in the self-consistent run moved r²SCAN's conductance by at most 1.3%, its excess energy by 0.2% and its work function by 0.09 eV (2%). Two other settings matter more. ", "lab_check": "The conductance hasn't been checked against measurements. The work functions missed our check, on 24 clean faces of ten elements, in films of 1.5 nm or more, against Derry, Kern and Worth's recommended values (as arXiv:1902.07811 quotes them). On average r²SCAN's were 0.28 eV (5.9%) off, PBEsol's 0.20 eV (4.2%) and RPBE's 0.41 eV (8.7%), mostly too low, where our mark was 5%. Their changes between faces were 38 to 43% off, against a mark of 35%, though about 89% had the right sign.", "doubts": ["Some of these results are doubtful; see the notes after them."], "results": {"r²SCAN": {"ballistic_conductance_along": {"[2-1-10]": {"in_quanta_of_2e2_over_h": 3.32, "per_area_of_the_cross_section_per_fOhm_m2": 0.584, "the_bulk's_per_fOhm_m2": 0.0358, "over_the_bulk's": 16.3, "quanta_with_the_chemical_potential_shifted_by_eV": {"-0.2": 2.23, "-0.1": 2.64, "+0.1": 3.61, "+0.2": 3.6}, "percent_in_the_up_spin": 43, "conductivity_over_the_bulk's_if_all_states_had_one_lifetime": 17.7}}, "density_of_states_at_the_chemical_potential_per_eV_and_atom_of_the_conductor": 0.323, "the_bulk's_density_of_states": 0.0277, "work_function_eV": 4.58, "excess_energy_eV_per_atom": 1.235, "excess_energy_per_nominal_surface_J_m2": 3.44, "moments_in_the_atoms'_spheres_muB": {"least": -0.08, "most": 0.79, "sum": 1.0}}, "PBEsol": {"lengths_scaled_by": 0.9952, "ballistic_conductance_along": {"[2-1-10]": {"in_quanta_of_2e2_over_h": 4.99, "per_area_of_the_cross_section_per_fOhm_m2": 0.887, "the_bulk's_per_fOhm_m2": 0.0464, "over_the_bulk's": 19.1, "quanta_with_the_chemical_potential_shifted_by_eV": {"-0.2": 4.63, "-0.1": 3.55, "+0.1": 5.56, "+0.2": 5.3}, "percent_in_the_up_spin": 61, "conductivity_over_the_bulk's_if_all_states_had_one_lifetime": 19.5}}, "density_of_states_at_the_chemical_potential_per_eV_and_atom_of_the_conductor": 0.581, "the_bulk's_density_of_states": 0.0345, "work_function_eV": 4.53, "excess_energy_eV_per_atom": 1.279, "excess_energy_per_nominal_surface_J_m2": 3.59, "moments_in_the_atoms'_spheres_muB": {"least": -0.02, "most": 0.36, "sum": 0.5}}, "RPBE": {"lengths_scaled_by": 1.0087, "ballistic_conductance_along": {"[2-1-10]": {"in_quanta_of_2e2_over_h": 4.1, "per_area_of_the_cross_section_per_fOhm_m2": 0.709, "the_bulk's_per_fOhm_m2": 0.0413, "over_the_bulk's": 17.1, "quanta_with_the_chemical_potential_shifted_by_eV": {"-0.2": 3.77, "-0.1": 3.8, "+0.1": 3.93, "+0.2": 4.02}, "percent_in_the_up_spin": 51, "conductivity_over_the_bulk's_if_all_states_had_one_lifetime": 17.5}}, "density_of_states_at_the_chemical_potential_per_eV_and_atom_of_the_conductor": 0.655, "the_bulk's_density_of_states": 0.034, "work_function_eV": 4.41, "excess_energy_eV_per_atom": 1.044, "excess_energy_per_nominal_surface_J_m2": 2.86, "moments_in_the_atoms'_spheres_muB": {"least": -0.04, "most": 0.66, "sum": 0.81}}, "PBEsol+SOC": {"no_result": "It's magnetic in PBEsol, and we added spin–orbit coupling only where there are no moments."}}, "agreement_on_the_conductance_per_area": {"[2-1-10]": {"range_across_methods_as_percent_of_their_mean": 42, "it_is": "above the bulk's in every method"}}, "inside_the_wire": {"about": "In r²SCAN. The shares of the conductance along [2-1-10] weigh each state by its projections on the atoms' spheres, which favour d orbitals.", "a_bond_joins_atoms_of_the_ideal_cut_within_A": 2.67, "percent_of_the_bulk's_bonds_lost": 31, "mean_change_in_a_bond's_length_percent": -3.7, "widest_distance_across_between_nuclei_A": 6.1, "percent_of_atoms_that_lost_a_bond": 75, "percent_of_the_conductance_on_those": 85}, "structure_in_r²SCAN": {"repeat_A": [[2.9372, 0.0, 0.0]], "currents'_directions": {"[2-1-10]": [1.0, 0.0, 0.0]}, "atoms_A": [["Ta", 0.0, 3.078, 7.794], ["N", 1.469, 4.578, 6.989], ["N", 0.0, 4.608, 9.405], ["Ta", 0.0, 6.102, 7.803], ["N", 1.469, 2.029, 6.72], ["Ta", 1.469, 3.082, 10.232], ["Ta", 1.469, 3.215, 5.241], ["N", 0.0, 1.945, 9.758], ["Ta", 1.469, 5.93, 10.295], ["Ta", 1.468, 6.075, 5.214], ["N", 0.0, 4.686, 4.72], ["N", 1.468, 7.173, 6.761]], "their_moments_muB": [-0.06, 0.01, 0.0, 0.0, 0.0, 0.13, -0.11, 0.02, 0.81, 0.22, -0.01, 0.01]}, "notes_on_the_results": {"doubts": ["It has moments in r²SCAN, unlike the bulk in these runs. r²SCAN tends to overestimate a metal's moments, so they may be too large or spurious.", "The methods differ by over half on the largest moment, which is part of their spread."]}, "run_times": ["r²SCAN relaxation of a bulk crystal, in VASP, 2 runs (2 atoms): 12 to 44 s each on 16 vCPUs (AMD EPYC, Intel Xeon).", "r²SCAN bands of a bulk crystal, in VASP (2 atoms): 494 s on 16 vCPUs (AMD EPYC).", "PBEsol relaxation of a bulk crystal, in VASP, 2 runs (2 atoms): 13 to 15 s each on 16 vCPUs (Intel Xeon).", "PBEsol bands of a bulk crystal, in VASP (2 atoms): 133 s on 16 vCPUs (Intel Xeon).", "RPBE relaxation of a bulk crystal, in VASP, 2 runs (2 atoms): 20 to 30 s each on 16 vCPUs (AMD EPYC).", "RPBE bands of a bulk crystal, in VASP (2 atoms): 160 s on 16 vCPUs (AMD EPYC).", "PBEsol bands with spin–orbit coupling of a bulk crystal, in VASP (2 atoms): 772 s on 16 vCPUs (AMD EPYC).", "PBEsol relaxation of a wire, in VASP, 2 runs (12 atoms): 226 to 262 s each on 16 vCPUs (AMD EPYC, Intel Xeon).", "r²SCAN relaxation of a wire, in VASP, 2 runs (12 atoms): 356 to 456 s each on 16 vCPUs (AMD EPYC, Intel Xeon).", "r²SCAN single point of a wire, in VASP, 5 runs (12 atoms): 279 to 849 s each on 16 vCPUs (AMD EPYC, Intel Xeon).", "r²SCAN relaxation of a wire, in VASP, which ended unfinished, 2 runs (12 atoms): 548 to 974 s each on 16 vCPUs (AMD EPYC, Intel Xeon).", "r²SCAN bands of a wire, in VASP (12 atoms): 3,032 s on 16 vCPUs (AMD EPYC).", "r²SCAN single point of a bulk crystal, in VASP (2 atoms): 99 s on 16 vCPUs (AMD EPYC).", "PBEsol bands of a wire, in VASP (12 atoms): 696 s on 16 vCPUs (AMD EPYC).", "PBEsol single point of a wire, in VASP (12 atoms): 165 s on 16 vCPUs (AMD EPYC).", "PBEsol single point of a bulk crystal, in VASP (2 atoms): 27 s on 16 vCPUs (AMD EPYC).", "RPBE bands of a wire, in VASP (12 atoms): 911 s on 16 vCPUs (AMD EPYC).", "RPBE single point of a wire, in VASP (12 atoms): 186 s on 16 vCPUs (AMD EPYC).", "RPBE single point of a bulk crystal, in VASP (2 atoms): 30 s on 16 vCPUs (Intel Xeon)."]}